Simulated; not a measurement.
{"formula": "Zn2InGa2", "space_group": "I4/mmm", "property": "orbital make-up of the electronic states", "method": {"name": "r²SCAN, with Löwdin's projections of the states", "program": "our DFT code", "known_error": "In our tests on 61 crystals, our DFT code and VASP agreed within 0.05 eV on a centre and 1 point on a share nine times in ten, but another choice of orbitals often changes a share by 10 to 60% of itself, and typically moves a centre by 0.1 eV, or by 0.3 for an early metal's d and 0.7 for a metal's p."}, "notes": ["Our DFT code projects the states on free atoms' orbitals, made orthogonal by Löwdin's method, and our own script averages over energy, so counts and shares are approximate.", "A shell's centre is the mean energy of the middle 80% of its filled states, over all its element's atoms, and its marks are the means around their 10% and 90% points. Its count includes its share of the bonds, so a formally empty shell has one too.", "In our tests against measurement (in arXiv:1505.05245 and arXiv:2007.11150), r²SCAN put the d states of Zn and Cd 1.6 to 3.2 eV too high.", "Energies are from the Fermi level, and states are counted down to −17 eV. A shell may have gaps between its marks, so its centre is a mean and needn't be a level. Weight in a distant band can pull a mark far out, and the centre too.", "Densities of states are of both spins, and are converged to about 5%, except beside narrow peaks and in dips. Those at the Fermi level are averaged over about 0.1 eV, so beside a steep edge they take in its tail.", "The rest of the states lies in shells that aren't named, such as most elements' outer s, or in no orbital, as between the atoms. Most metals' empty p shells aren't projected on, so their neighbours' counts and shares take in part of that weight.", "These states are calculated without spin–orbit coupling, which would split In 5p."], "values": {"filled_shells": {"Zn 3d": {"electrons_per_atom": 9.9, "centre_eV": -7.79, "lower_mark_eV": -8.2, "upper_mark_eV": -7.4}, "In 5s": {"electrons_per_atom": 1.6, "centre_eV": -4.48, "lower_mark_eV": -8.2, "upper_mark_eV": -1.1}, "In 5p": {"electrons_per_atom": 2.0, "centre_eV": -3.56, "lower_mark_eV": -8.3, "upper_mark_eV": -0.7}, "Ga 4s": {"electrons_per_atom": 1.3, "centre_eV": -6.07, "lower_mark_eV": -10.1, "upper_mark_eV": -1.6}, "Ga 4p": {"electrons_per_atom": 2.4, "centre_eV": -3.9, "lower_mark_eV": -8.7, "upper_mark_eV": -0.7}}, "states_at_the_fermi_level_per_eV_per_atom": 0.28, "mean_states_per_eV_per_atom_in_ranges_from_the_fermi_level": {"−1.5 to 0 eV": 0.35, "−0.3 to 0 eV": 0.28, "0 to 0.3 eV": 0.29, "0 to 1.5 eV": 0.32}, "shares_at_the_fermi_level_percent": {"Ga 4p": 40, "In 5p": 18, "Ga 4s": 14, "In 5s": 11, "Zn 3d": 1, "the rest": 15}, "states_at_the_fermi_level_per_eV_per_atom_of_its_element": {"Zn 3d": 0.01, "In 5s": 0.15, "In 5p": 0.25, "Ga 4s": 0.1, "Ga 4p": 0.28}}, "structure": {"cell": {"a": 3.952, "c": 11.831}, "sites": [["Zn", "4e", 0, 0, 0.3964], ["In", "2a", 0, 0, 0], ["Ga", "4d", 0, 0.5, 0.25]], "relaxed_in": "r²SCAN", "starting_structure": "a calculated one from the Alexandria database"}, "ground_state": {"method": "r²SCAN", "program": "our DFT code", "energy_above_hull_meV_per_atom": 55, "magnetic_order": "none"}, "notes_on_the_results": {"notes": ["Within 1.5 eV of the Fermi level the density of states, per eV and atom and averaged over about 0.1 eV, is highest (0.40) at −0.70 eV. Within 1.5 eV of the Fermi level it is lowest (0.27) at −0.05 eV."]}, "run_times": {"this_property": ["Our DFT code, r²SCAN single point with density of states (5 atoms, 10×10×10 k-mesh, 18×18×18 k-mesh for the density of states): 13 s on 16 vCPUs (AMD EPYC)."]}}